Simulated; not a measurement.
{"formula": "YPdGe2", "space_group": "Cmcm", "property": "orbital make-up of the electronic states", "method": {"name": "r²SCAN, with Löwdin's projections of the states", "program": "our DFT code", "known_error": "In our tests on 61 crystals, our DFT code and VASP agreed within 0.05 eV on a centre and 1 point on a share nine times in ten, but another choice of orbitals often changes a share by 10 to 60% of itself, and typically moves a centre by 0.1 eV, or by 0.3 for an early metal's d and 0.7 for a metal's p."}, "notes": ["Our DFT code projects the states on free atoms' orbitals, made orthogonal by Löwdin's method, and our own script averages over energy, so counts and shares are approximate.", "A shell's centre is the mean energy of the middle 80% of its filled states, over all its element's atoms, and its marks are the means around their 10% and 90% points. Its count includes its share of the bonds, so a formally empty shell has one too.", "Energies are from the Fermi level, and states are counted down to −12 eV, or −17 for Y 4d, Ge 4s and Ge 4p. A shell may have gaps between its marks, so its centre is a mean and needn't be a level. Weight in a distant band can pull a mark far out, and the centre too.", "Densities of states are of both spins, and are converged to about 5%, except beside narrow peaks and in dips. Those at the Fermi level are averaged over about 0.1 eV, so beside a steep edge they take in its tail.", "The rest of the states lies in shells that aren't named, such as most elements' outer s, or in no orbital, as between the atoms. Most metals' empty p shells aren't projected on, so their neighbours' counts and shares take in part of that weight.", "The d shell of Y is wide enough to take in part of the neighbours' states, so its weight in the filled states and at the Fermi level can be too high."], "caution": "The crystal's structure or ground state is in some doubt; see the notes after the results.", "structure": {"cell": {"a": 4.037, "b": 18.209, "c": 4.217}, "sites": [["Y", "4c", 0, 0.1008, 0.25], ["Pd", "4c", 0, 0.3322, 0.25], ["Ge", "4c", 0, 0.4647, 0.25], ["Ge", "4c", 0, 0.7473, 0.25]], "relaxed_in": "r²SCAN", "starting_structure": "a calculated one from the Open Quantum Materials Database"}, "values": {"filled_shells": {"Y 4d": {"electrons_per_atom": 2.0, "centre_eV": -2.6, "lower_mark_eV": -8.0, "upper_mark_eV": -0.4}, "Pd 4d": {"electrons_per_atom": 9.2, "centre_eV": -3.95, "lower_mark_eV": -5.6, "upper_mark_eV": -2.1}, "Ge 4s": {"electrons_per_atom": 1.4, "centre_eV": -9.0, "lower_mark_eV": -11.4, "upper_mark_eV": -2.8}, "Ge 4p": {"electrons_per_atom": 2.9, "centre_eV": -3.51, "lower_mark_eV": -7.5, "upper_mark_eV": -0.8}}, "states_at_the_fermi_level_per_eV_per_atom": 0.3, "mean_states_per_eV_per_atom_in_ranges_from_the_fermi_level": {"−1.5 to 0 eV": 0.47, "−0.3 to 0 eV": 0.35, "0 to 0.3 eV": 0.28, "0 to 1.5 eV": 0.31}, "shares_at_the_fermi_level_percent": {"Ge 4p": 37, "Y 4d": 34, "Pd 4d": 15, "Ge 4s": 8, "the rest": 6}, "states_at_the_fermi_level_per_eV_per_atom_of_its_element": {"Y 4d": 0.4, "Pd 4d": 0.18, "Ge 4s": 0.048, "Ge 4p": 0.22}}, "ground_state": {"method": "r²SCAN", "program": "our DFT code", "energy_above_hull_meV_per_atom": 45, "magnetic_order": "none"}, "notes_on_the_results": {"notes": ["Within 1.5 eV of the Fermi level the density of states, per eV and atom and averaged over about 0.1 eV, is highest (0.58) at −0.85 eV. Within 1.5 eV of the Fermi level it is lowest (0.21) at +1.05 eV.", "The remaining notes are on the crystal's structure and ground state.", "Another structure of this formula, one from the Materials Project in space group Immm, lies 38 meV per atom below the crystal."]}, "run_times": {"this_property": ["Our DFT code, r²SCAN single point with density of states (8 atoms, 9×9×9 k-mesh, 4,624-point k-mesh for the density of states): 59 s on 16 vCPUs (Intel Xeon)."]}}